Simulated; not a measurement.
{"formula": "CoPd6Ag", "space_group": "P4/mmm", "property": "band gap", "method": {"name": "HSE06, without phonons or spin–orbit coupling", "program": "dft", "known_error": "In our tests HSE06 closed several narrow gaps, of up to 0.3 eV, and an optical one of 0.75 eV. A zero can also be false where the real crystal has a lower symmetry."}, "notes": ["The remaining notes are on the crystal's structure and ground state.", "r²SCAN puts the magnetic metals Cr, Fe and Co too low in energy beside many of their compounds, so one that has been made can seem unstable, most of all where that element is among its competing phases.", "r²SCAN can give a metal moments that are too large, or that the real one lacks, and can choose the wrong order."], "caution": "The crystal's structure or ground state is in some doubt; see the notes after the results.", "structure": {"cell": {"a": 3.903, "c": 7.815}, "sites": [["Co", "1a", 0, 0, 0], ["Pd", "1c", 0.5, 0.5, 0], ["Pd", "1d", 0.5, 0.5, 0.5], ["Pd", "4i", 0, 0.5, 0.2395], ["Ag", "1b", 0, 0, 0.5]], "relaxed_in": "r²SCAN", "starting_structure": "a calculated one from the Alexandria database"}, "values": {"band_gap_eV": 0.0}, "ground_state": {"method": "r²SCAN", "program": "dft", "energy_above_hull_meV_per_atom": 25, "band_gap_eV": 0.0, "magnetic_order": "antiferromagnetic", "kind_of_order_is_decided_in_this_method": false}, "notes_on_the_results": {"notes": ["The remaining notes are on the crystal's structure and ground state.", "The magnetic order is undecided, since the lowest states are too close to rank with confidence."]}, "run_times": {"this_property": ["HSE06 single point with band energies (16 atoms, 98 k-points, bands at 9 k-points, spin-polarised): 68 s on 32 vCPUs (AMD EPYC).", "HSE06 single point (16 atoms, 98 k-points, spin-polarised): 67 s on 16 vCPUs (AMD EPYC).", "Together these used 54 vCPU-minutes."]}}